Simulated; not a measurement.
{"formula": "Ba3Al(BO3)3", "space_group": "R-3", "property": "point defect", "of": {"defect": "B vacancy"}, "method": {"name": "HSE06 supercell at one k-point, with the atoms held where r²SCAN left them after a search in PBEsol, and corrected for its size", "program": "VASP 6.6.1, with our DFT code for the band gap and the permittivities, and pydefect 0.10.1 for the correction"}, "notes": ["Charges from +3 to −3 were calculated, in a supercell of 128 atoms whose images lie 12.6 Å apart. There, at one mean-value k-point, away from Γ, VASP relaxed 44 defect structures with PBEsol, and then, with r²SCAN, the best at each charge that the defect held. A relaxation stops, often at its first step in the second functional, once it is predicted to gain under 4 meV more in the first or 8 meV in the second, and that gain is counted. One that runs out of steps may have up to 50 meV left. The size correction (after Kumagai and Oba) uses a static permittivity of 10.1 to 10.5 by axis.", "VASP then ran HSE06 on six of the defect's structures and on the perfect cell, with the atoms held. Those are the states that were stable in r²SCAN or might become so, and the hybrid hasn't tested any other charge. The valence-band top is the perfect cell's highest level, moved by r²SCAN's step from its k-point to the true top, and the gap of 6.3 eV is HSE06's by our DFT code.", "Only the nearest neighbours are listed, so longer bonds may be left out.", "The remaining notes are on the crystal's structure and ground state.", "The gap in r²SCAN is typically 20 to 30% too narrow, by our tests."], "caution": "Some of these results are doubtful; see the notes after them.", "structure": {"cell": {"a": 12.593, "c": 9.005}, "sites": [["Ba", "18f", 0.0377, 0.4717, 0.3012], ["Al", "3a", 0, 0, 0], ["Al", "3b", 0, 0, 0.5], ["B", "18f", 0.051, 0.173, 0.2333], ["O", "18f", 0.0153, 0.2562, 0.1935], ["O", "18f", 0.0268, 0.8914, 0.1315], ["O", "18f", 0.044, 0.1422, 0.3821]], "relaxed_in": "r²SCAN", "starting_structure": "a guess, made by putting other elements into another crystal's structure, and relaxing or resizing it with learned potentials"}, "values": {"host_band_gap_eV": 6.34, "stable_charges": [2, 1, -1, -3], "transition_levels": [{"charges": "+2/+1", "above_valence_band_eV": 0.46, "below_conduction_band_eV": 5.88}, {"charges": "+1/-1", "above_valence_band_eV": 1.89, "below_conduction_band_eV": 4.45}, {"charges": "-1/-3", "above_valence_band_eV": 3.14, "below_conduction_band_eV": 3.2}]}, "ground_state": {"method": "r²SCAN", "program": "our DFT code", "energy_above_hull_meV_per_atom": 2, "magnetic_order": "none"}, "notes_on_the_results": {"notes": ["As the Fermi level rises through the gap, the defect's charge goes from +2 to +1, then −1, then −3. (+2/+1) lies 0.46 eV above the valence-band top and 5.88 eV below the conduction-band bottom. (+1/−1) lies 1.89 eV above the valence-band top and 4.45 eV below the conduction-band bottom. It takes more than one electron at once (negative U), and there the charge 0 lies 0.14 eV higher. (−1/−3) lies 3.14 eV above the valence-band top and 3.20 eV below the conduction-band bottom. It takes more than one electron at once (negative U), and there the charge −2 lies 0.51 eV higher.", "Counting from the valence-band top, the study from r²SCAN's energies, in the same gap, has (+2/+1) at 0.68 eV; (+1/0) at 1.77 eV; (0/−1) at 1.86 eV; (−1/−3) at 3.14 eV.", "At a charge of −3, its 3 nearest O (at first 1.38 Å away) move by 0.2 to 0.7 Å outwards. At a charge of −1, one O atom nearby moves 1.5 Å, and then has 1 O at 1.49 Å. At a charge of +1, one O atom nearby moves 1.3 Å, into the empty site, and then has 2 O at 1.46 Å. At a charge of +2, with one unpaired electron and 90% of the atoms' spin on three O, one O atom nearby moves 1.4 Å, into the empty site, and then has 2 O at 1.37 Å.", "At a charge of 0, HSE06 leaves a force of 1.5 eV/Å, net of any in the perfect cell, on an atom of a localised state that misses being stable by 0.14 eV, so that state might gain up to some tenths of an eV by relaxing.", "At a charge of +3 at least one starting structure didn't settle, or rearranged the whole cell, and is left out. At a charge of −1 or above, the vacancy's holes can bond the anions around it in many ways. So further starting structures brought those anions together, or moved one towards the empty site. The most promising new structures, if any, were also relaxed in r²SCAN, and count where it finds them clearly lower. A still lower one isn't ruled out.", "In the study in r²SCAN, the last hole at a charge of +2 is bound hardly more deeply, if at all, than one that traps itself in the perfect crystal, which gains 0.76 eV with its self-interaction avoided. So it may belong or pass to the host, and that charge may not be stable. HSE06 often makes so wide a gap too narrow, by a few tenths of an eV or, in the widest, by over 2 eV, so levels may lie further from one edge or both than is given, and one just inside the true gap may be missed."], "on_the_method": {"known_error": "This sort of defect wasn't checked systematically, but donors' levels deeper than 0.1 eV were 0.3 eV from measured ones on average, and anion vacancies' 0.5 eV."}}, "run_times": {"this_property": ["Our DFT code, r²SCAN single point (32 atoms, 3×3×3 k-mesh): 16 s on 4 vCPUs (AMD EPYC).", "Our DFT code, HSE06 single point with band energies (32 atoms, 3×3×3 k-mesh, bands at 1 k-point): 84 s on 16 vCPUs (AMD EPYC).", "Our DFT code, r²SCAN single point with band energies (32 atoms, 54 k-points, bands at 4 k-points): 10 s on 16 vCPUs (AMD EPYC).", "Our DFT code, r²SCAN DFPT Γ-point phonons, permittivity and Born charges with their ground state (32 atoms, 3×3×3 k-mesh, further k-points of its own for the field's response): 43 s on 16 vCPUs (AMD EPYC).", "pydefect, finite-size charge corrections, 52 runs: 2 to 4 s each on 4 vCPUs, summing to 2.2 min.", "Its runs, timed or not, include those on the perfect crystal, and the semilocal search for the defect's structures."]}}